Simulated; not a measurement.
{"formula": "SeO2", "space_group": "Pmc2_1", "property": "piezoelectric response", "method": {"name": "r²SCAN+rVV10, from the Berry phases and stresses of strained cells, the Born charges and the vibrations at Γ, at 0 K, with the response to a field in r²SCAN", "program": "dft", "known_error": "In our tests of r²SCAN on three crystals like wurtzite, d₃₃ was 2 to 20% from the measured one, and a soft crystal's coefficients, or those whose electrons' and atoms' parts largely cancel, can be much further off."}, "notes": ["The coefficients are the independent ones of one domain, in Voigt's notation, with x along a and y in the plane of a and b. e is for a held strain, and d for a free crystal.", "The remaining notes are on the crystal's structure and ground state.", "The gap in r²SCAN+rVV10 is typically 20 to 30% too narrow, by our tests."], "caution": "The crystal's structure or ground state is in some doubt; see the notes after the results.", "structure": {"cell": {"a": 5.081, "b": 4.497, "c": 14.603}, "sites": [["Se", "2a", 0, 0.0251, 0], ["Se", "2a", 0, 0.4576, 0.2522], ["Se", "2b", 0.5, 0.1651, 0.6892], ["Se", "2b", 0.5, 0.4122, 0.9418], ["O", "2a", 0, 0.1024, 0.2322], ["O", "2a", 0, 0.3265, 0.474], ["O", "2b", 0.5, 0.0255, 0.5863], ["O", "2b", 0.5, 0.4429, 0.3397], ["O", "4c", 0.2489, 0.4408, 0.669], ["O", "4c", 0.2501, 0.1365, 0.9195]], "relaxed_in": "r²SCAN+rVV10", "starting_structure": "a calculated one from the Materials Project"}, "values": {"largest_longitudinal_e_C_per_m2": 1.09, "largest_longitudinal_d_pC_per_N": 37.1, "largest_shear_d_pC_per_N": 68.2, "size_of_hydrostatic_d_pC_per_N": 23.8, "largest_longitudinal_g_mV_m_per_N": 426, "largest_thickness_coupling_k2_percent": 27.9, "largest_shear_thickness_coupling_k2_percent": 27.5, "largest_clamped_film_e31f_C_per_m2": 0.53, "largest_harvesting_figure_GPa": 2.5, "e_C_per_m2": {"e15": -0.89, "e24": -0.34, "e31": -0.55, "e32": -0.14, "e33": -0.77}, "d_pC_per_N": {"d15": -68.2, "d24": -33.5, "d31": -2.9, "d32": 11.6, "d33": -32.4}, "elastic_constants_GPa": {"C11": 146, "C12": 13.8, "C13": 8.8, "C22": 54.8, "C23": 22.6, "C33": 31.0, "C44": 10.1, "C55": 13.0, "C66": 17.2}}, "ground_state": {"method": "r²SCAN+rVV10", "program": "dft", "energy_above_hull_meV_per_atom": 5, "magnetic_order": "none"}, "notes_on_the_results": {"notes": ["The longitudinal e is largest in size along (x, y, z) = (0.71, 0.00, 0.71), at −1.09 C/m². Of that, +0.45 comes from the electrons with the atoms held, and −1.54 from the atoms' shifts.", "A plate's most nearly longitudinal thickness vibration has a coupling k² of up to 27.9%, with the plate's normal along (x, y, z) = (0.22, 0.00, 0.97). Along it, the static permittivity with the cell held is 6.4, and the stiffness against stretching is 32 GPa. A shear thickness vibration's k² is up to 27.5%, with the normal along a.", "In a film that its substrate holds in the plane, the transverse coefficient e₃₁,f, which is the charge on its faces for a stretch in the plane, is up to 0.53 C/m² in size, with the film's normal along (x, y, z) = (0.77, 0.08, 0.63). The harvesting figure e₃₁,f²/ε is up to 2.5 GPa, with the normal along c, where the film's relative permittivity is 7.9.", "In size, the largest longitudinal d is 37.1 pC/N, along (x, y, z) = (0.62, 0.00, 0.78). The largest voltage coefficient g of a plate with electrodes on its faces, which is d over the free crystal's permittivity, both along its normal, is 426 mV m/N, along c. The largest shear coefficient of any cut is 68.2 pC/N in size, with the field along a, and the shear in a plane that contains the field. The hydrostatic coefficient, which is the polarisation that an equal pressure on all sides gives, is 23.8 pC/N in size. For a field along the polar axis, in whichever sense gives the larger result, the least of the three principal strain coefficients is −11.6 pC/N.", "The remaining notes are on the crystal's structure and ground state.", "The crystal lies 5 meV per atom above another structure of this formula, a measured one (COD 9008418) in space group P4_2/mbc."]}, "run_times": {"this_property": ["r²SCAN+rVV10 finite-difference Γ-point phonons with their ground state (24 atoms, 32 k-points): 20 min on 16 vCPUs (AMD EPYC).", "r²SCAN DFPT permittivity and Born charges with their ground state (24 atoms, 32 k-points, 128-point k-mesh for the field's response in a reduced basis): 3.1 min on 16 vCPUs (AMD EPYC).", "r²SCAN+rVV10 single point with Berry-phase polarisation (24 atoms, 60 k-points): 1.8 min on 4 vCPUs (AMD EPYC).", "r²SCAN+rVV10 single point with Berry-phase polarisation, 6 runs (24 atoms, 60 k-points): 49 s to 1.8 min each on 16 vCPUs, summing to 7.8 min.", "Together these used 8.5 vCPU-hours."]}}